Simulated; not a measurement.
{"formula": "SrYMg2", "space_group": "P4/mmm", "property": "a calculation that gave no result", "of": {"calculation": "magnetocrystalline anisotropy", "settings": {"functional": "r2SCAN", "self-consistent": false}}, "method": {"name": "magnetocrystalline anisotropy, for the crystal as relaxed in r²SCAN", "program": "dft"}, "caution": "The crystal's structure or ground state is in some doubt; see the notes after the results.", "structure": {"cell": {"a": 3.982, "c": 8.055}, "sites": [["Sr", "1a", 0, 0, 0], ["Y", "1b", 0, 0, 0.5], ["Mg", "2h", 0.5, 0.5, 0.2844]], "relaxed_in": "r²SCAN", "starting_structure": "a calculated one from the Alexandria database"}, "ground_state": {"method": "r²SCAN", "program": "dft", "energy_above_hull_meV_per_atom": 35, "magnetic_order": "ferromagnetic", "kind_of_order_is_decided_in_this_method": false}, "notes_on_the_results": {"notes": ["The anisotropy is not settled, since the spins' response to spin–orbit coupling could not be solved.", "The remaining notes are on the crystal's structure and ground state.", "The magnetic order is undecided, since a rougher run with opposed spins, which are slight within the atomic spheres, ended near or below parallel spins and wasn't followed up. DFT often gives a metal weak moments that the real one lacks, so this one's may not be real."]}, "run_times": {"this_calculation": ["r²SCAN single point with force-theorem magnetic anisotropy, stopped by an error (4 atoms, 432 k-points, spin-polarised): 15 s on 16 vCPUs (AMD EPYC)."]}}